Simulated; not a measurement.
{"step": "CH2NCH2* → CH2NCH* + H*", "face": "Pt(111)", "about": "Part of a network of reactions for the thermal atomic layer deposition of Pt on itself. The slab was cut from the crystal at rev-vdW-DF2's lattice (a = 3.954 Å), and is 6.8 Å thick, with its lowest 50% of atoms held. In rev-vdW-DF2's tests of this slab with Cl, CO and an adatom, a finer k-mesh than the energies' moved an energy of adsorption by up to 0.02 eV (1.5%), a wider cell (where the site was the same) by 0.03 eV (1.7%), and more held layers by 0.04 eV (2.7%), where the percentages are of those energies' mean size.", "method": "Plane-wave PAW DFT in our DFT code. rev-vdW-DF2 made the structures and vibrations, from starts that learned potentials proposed, and r²SCAN+rVV10, optB88-vdW and RPBE are single points on those structures. optB88-vdW is close kin to rev-vdW-DF2, so their agreement shows little, and RPBE has no dispersion, so it binds large fragments too weakly. A star marks what is adsorbed. Each fragment is alone in its cell on a clean face, where a film that grows is crowded and rough. Energies are electronic, with no zero-point energy unless they say so. The slab is Pt76, with its lowest 38 atoms held, in a cell of 1.29 nm² by 25 Å, with a dipole correction. Its k-mesh is 2×2 shifted for structures and 3×3 shifted for energies, which are extrapolated from a Gaussian smearing of 0.2 eV. Each energy had a search for lower electronic states. rev-vdW-DF2's also tested for a magnet, and the other methods have spin only where it found one. Wavenumbers are with the slab held still, so by the reduced mass the stretch of a bond to one of its atoms is too low, by up to about half where that atom is much the lighter. Reactants and products are each at their lowest found, and apart, from runs that aren't among those timed here. Atoms count as bonded within 1.22 times the sum of their covalent radii plus 0.1 Å, and hollows of different stacking aren't told apart.", "search": "The learned potential PET-MAD began 18 scans and 40 guesses with the bonds half made, and refined the lowest, which it also tried at 24 other places. Another learned potential climbed from 32 copies of the lowest tops. DFT tried 3 of the lowest paths, and a lower one may exist. Moves between sites and conformers are taken to be faster than the step. One calculator jumped between all these structures, which is the likely cause of any warning on its trajectory's energy.", "known_errors": ["Against 15 barriers of small molecules on Ru, Rh, Ir and NiAl, derived from measurements (three are those of functionals that match molecular beams, one of them RPBE), the mean absolute error was 0.41 eV (46% of the mean size) in rev-vdW-DF2, 0.50 (55%) in r²SCAN+rVV10, 0.35 (39%) in optB88-vdW and 0.16 (18%) in RPBE. On average rev-vdW-DF2 put the 7 from the gas 0.56 eV (77%) too low, the 5 splittings on the surface 0.29 eV (31%) too low and the 3 recombinations 0.28 eV (22%) too high. In rev-vdW-DF2, 29 differences between them of over 0.2 eV (0.87 on average) were 58% off, and 86% had the right sign. So rev-vdW-DF2 missed our pass mark (0.2 eV and 25%, with differences under 50% off and 85% right in sign). RPBE met it. Trends between faces are barely tested. No measured case had a halogen, a precursor or a large ligand, or was on Mo or a silicide.", "A random 162 steps were searched again on PET-MAD alone, about three times as hard and from another seed. In rev-vdW-DF2 its top was over 0.1 eV lower (about 14% of a typical barrier) in 24, and that much higher in 11. Only 10 of the lower ones were converged saddles that lead to the products, and those were at most 0.5 eV lower.", "As a test of the program alone, VASP made r²SCAN+rVV10 single points on the same structures for 1099 steps of smaller fragments without spin. Its barriers differed from our DFT code's by a mean 0.004 eV (0.6% of their mean size), and by at most 0.03."], "outcome": "The top is a saddle that was converged on DFT's forces, with a negative curvature along its mode. DFT relaxations from its two sides gave the structures before and after it. Those could stop at 0.05 eV/Å, so either may be a shelf and no true minimum.", "top_above_the_reactants_eV": {"rev-vdW-DF2": 0.78, "r²SCAN+rVV10": 0.77, "optB88-vdW": 0.87, "RPBE": 0.76, "range": "0.11 eV, 14% of their mean size (0.10 eV without RPBE)"}, "reaction_energy_eV": {"rev-vdW-DF2": -0.06, "r²SCAN+rVV10": -0.14, "optB88-vdW": 0.03, "RPBE": -0.09, "range": "0.17 eV, of values near zero (0.17 eV without RPBE)", "signs": "too near zero to tell"}, "rates": {"about": "By transition-state theory, at kT/h over the highest in free energy of the top and the two sides, with no tunnelling, diffusion or count of equivalent paths. Where two fragments meet, a constant is per site, and is to be multiplied by both coverages. The adsorbate's atoms vibrate harmonically on a rigid slab, with imaginary modes and those under 50 cm⁻¹ raised to that, which understates the entropy of what is loosely bound.", "°C": [200, 300, 400], "forward": {"rev-vdW-DF2_zero_point_change_to_the_top_eV": -0.14, "rev-vdW-DF2_prefactor_over_the_top_at_300_°C_per_s": "1.7e+13", "log10_rate_constant_per_s": {"rev-vdW-DF2": [6.2, 7.5, 8.4], "r²SCAN+rVV10": [6.4, 7.7, 8.6], "optB88-vdW": [5.3, 6.8, 7.8], "RPBE": [6.5, 7.7, 8.6], "range": [1.2, 0.9, 0.8], "range_without_RPBE": [1.1, 0.9, 0.8]}}, "backward": {"rev-vdW-DF2_zero_point_change_to_the_top_eV": 0.02, "rev-vdW-DF2_prefactor_over_the_top_at_300_°C_per_s": "9.4e+12", "log10_rate_constant_per_s": {"rev-vdW-DF2": [3.7, 5.3, 6.5], "r²SCAN+rVV10": [3.1, 4.8, 6.1], "optB88-vdW": [3.7, 5.4, 6.5], "RPBE": [3.7, 5.3, 6.5], "range": [0.6, 0.6, 0.4], "range_without_RPBE": [0.6, 0.6, 0.4]}}}, "in_rev-vdW-DF2": {"apart": {"CH2NCH2*": "C to 1 Pt (×2); N to 1 Pt", "CH2NCH*": "C to 2 Pt; N to 1 Pt", "H*": "H to 3 Pt"}, "along_the_path": {"before": {"eV_against_the_top_on_the_structures_mesh": -0.67, "parting_C1–H2_Å": 1.1, "bonded": "C to 1 Pt; N to 1 Pt"}, "top": {"eV_against_the_top_on_the_structures_mesh": 0.0, "parting_C1–H2_Å": 1.46, "bonded": "C to 2 Pt; H to 1 Pt; N to 1 Pt"}, "after": {"eV_against_the_top_on_the_structures_mesh": -0.73, "parting_C1–H2_Å": 2.96, "bonded": "C to 2 Pt; H to 2 Pt; N to 1 Pt"}}, "at_the_top": {"bonds_to_the_slab_Å": {"C1–Pt(s)": [2.07, 2.21], "H2–Pt(s)": [1.64], "N4–Pt(s)": [2.03]}, "own_bonds_Å": {"C1–H3": 1.1, "C1–N4": 1.43, "N4–C5": 1.28, "C5–H6": 1.09, "C5–H7": 1.1}, "bader_charge_e": 0.04, "bader_charges_e": {"C1": 0.18, "H2": 0.06, "H3": 0.08, "N4": -1.08, "C5": 0.64, "H6": 0.1, "H7": 0.07}, "work_function_eV": {"clean": 5.95, "with_it": 4.89}, "d_band_centre_of_the_bonded_atoms_when_clean_eV": -2.18, "largest_move_of_a_slab_atom_Å": 0.19, "wavenumbers_cm-1": "733i 88 188 292 302 400 423 575 639 713 926 934 983 1155 1220 1408 1577 1920 2943 3009 3142", "structure_Å": "C1 0.00 0.00 1.62; H2 -1.13 0.91 1.74; H3 0.47 0.47 2.51; N4 -0.56 -1.29 1.88; C5 -0.66 -1.81 3.05; H6 -1.05 -2.82 3.15; H7 -0.34 -1.24 3.93; Pt(s) -1.25 1.00 0.11; Pt(s) 1.37 -0.17 0.09; Pt(s) -0.97 -2.07 0.05"}}, "run_times": ["a search for a fragment's poses with the learned potential PET-MAD (83 atoms): 539 s on 16 vCPUs (Intel Xeon).", "a search for a step's saddles with the learned potential PET-MAD (83 atoms): 621 s on 16 vCPUs (Intel Xeon).", "rev-vdW-DF2 search for a saddle and its ends in our DFT code, with the learned potential PET-MAD choosing the steps, 2 runs (83 atoms): 655 to 878 s each on 16 vCPUs (AMD EPYC).", "rev-vdW-DF2 relaxation of a slab in our DFT code (76 atoms): 85 s on 16 vCPUs (Intel Xeon).", "rev-vdW-DF2 single point on a slab in our DFT code, with a search for lower electronic states, 3 runs (76 to 83 atoms): 26 to 498 s each on 16 vCPUs (AMD EPYC, Intel Xeon).", "r²SCAN+rVV10 single point on a slab in our DFT code, with a search for lower electronic states, 2 runs (76 to 83 atoms): 179 to 201 s each on 16 vCPUs (AMD EPYC).", "optB88-vdW single point on a slab in our DFT code, with a search for lower electronic states, 2 runs (76 to 83 atoms): 75 to 106 s each on 16 vCPUs (AMD EPYC).", "RPBE single point on a slab in our DFT code, with a search for lower electronic states, 2 runs (76 to 83 atoms): 88 s each on 16 vCPUs (Intel Xeon).", "searches for saddles and their ends with a learned potential, and not DFT (83 atoms): 18 s on one shared H100.", "rev-vdW-DF2 force constants of an adsorbate by finite differences in our DFT code, 2 runs (83 atoms): 387 to 517 s each on 16 vCPUs (AMD EPYC)."]}